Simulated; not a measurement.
{"formula": "LaCo6Ge6", "space_group": "P6/mmm", "property": "optical response and colour of a metal", "method": {"name": "r²SCAN", "program": "dft", "known_error": "In our tests on 21 metals, its reflectance near 633 nm missed the measured one by 4 percentage points in the median, but by 19 to 28 in copper, TiN and AuAl₂, and in an earlier test by 38 in VN."}, "notes": ["The spectrum is that of independent particles, without local fields or spin–orbit coupling. The free electrons' damping isn't calculated, but taken as 0.1 eV. The transitions between bands are smeared by 0.1 eV, and their lifetimes, which would smooth peaks and dips, are left out.", "A reflectance is a flat surface's at normal incidence, and the colour is that of its mirror reflection in daylight. They and ε are means over polarisations. The film is free-standing and has that mean ε, and the sunlight is AM1.5G. The sphere is far smaller than the wavelength, and a value for a range is a mean over photon energy.", "The lowest plasmon is taken as the first energy at which ε₁ rises through zero with an ε₂ under 2, or under 5 if that zero is sharp. The strongest peak of energy loss can lie far higher. Over 8 eV ε₁ often grazes zero, so the plasmon can be many eV wide, and another zero could have counted. Its energy hasn't been tested against measurement.", "The remaining notes are on the crystal's structure and ground state.", "r²SCAN puts the magnetic metals Cr, Fe and Co too low in energy beside many of their compounds, so one that has been made can seem unstable, most of all where that element is among its competing phases.", "r²SCAN can give a metal moments that are too large, or that the real one lacks, and can choose the wrong order."], "caution": "Some of these results are doubtful; see the notes after them.", "values": {"unscreened_plasma_energy_of_free_electrons_eV": 1.85, "polarisation_of_plasmon_and_onset": "along c", "lowest_plasmon_eV": 16.78, "interband_onset_eV": null, "reflectance_percent": {"450 nm": 46, "550 nm": 50, "633 nm": 51, "650 nm": 52}, "permittivity_at_633_nm": {"ε1": 6.2, "ε2": 21}, "interband_ε2": {"0.5 eV": 36, "0.75 eV": 62, "1 eV": 39, "1.25 eV": 32, "1.5 eV": 28, "2 eV": 21, "3 eV": 15, "5 eV": 14}, "colour_CIELAB": {"L*": 76, "a*": 0, "b*": 4, "C*": 4}, "sunlight_absorbed_by_an_opaque_piece_percent": 46, "daylight_through_a_10_nm_film_percent": 23, "width_of_hyperbolic_range_eV": null, "absorption_of_a_small_sphere_in_water_um2_per_um3": {"400 to 700 nm": 12, "700 to 1350 nm": 3.9}, "mean_interband_ε2_from_800_to_2500_nm": 41}, "structure": {"cell": {"a": 5.153, "c": 7.902}, "sites": [["La", "1a", 0, 0, 0], ["Co", "6i", 0.5, 0, 0.2543], ["Ge", "2c", "1/3", "2/3", 0], ["Ge", "2d", "1/3", "2/3", 0.5], ["Ge", "2e", 0, 0, 0.3498]], "relaxed_in": "r²SCAN", "starting_structure": "a guess, made by putting other elements into another crystal's structure, and relaxing or resizing it with learned potentials"}, "ground_state": {"method": "r²SCAN", "program": "dft", "energy_above_hull_meV_per_atom": 157, "magnetic_order": "antiferromagnetic"}, "notes_on_the_results": {"notes": ["The free electrons' plasma energy is 1.85 eV (1.6 across c and 2.2 along c). The plasmon is given for light polarised along c, where the crystal conducts best. That polarisation's ε₁ first rises through zero at 0.20 eV, but with an ε₂ of 65 that is too damped to count as a plasmon. The lowest zero that is sharp, or has little loss, is the plasmon at 16.78 eV.", "Up to 8 eV, the mean ε₂ of the transitions between bands has a local peak of 63 at 0.7 eV. For light polarised along c, the ε₂ of the transitions between bands is already over 1 at 0.3 eV, the lowest energy that is looked at, so no onset is given. A clear window, in which it stays under 1 just above the plasmon, is looked for only where the plasmon lies under 5 eV.", "At 633 nm, by axis, ε is 9.9 + 21i across c and −1.1 + 21i along c. Depending on the polarisation, it reflects 49% across c and 55% along c, a contrast of 6 points.", "The absorption of a small sphere of it in water has no strong, clear peak between 0.5 and 5 eV, but rises to 36 μm² per μm³ by 5 eV. The sphere's plasmon needs ε₁ near −3.5 and a small ε₂.", "From 0.80 eV to 2.31 eV, ε₁ is negative for one polarisation and positive for another, and that is the widest of several such stretches. But to count as hyperbolic it has to be larger in size than ε₂ in both, and no such range is 0.05 eV wide. Within that stretch it comes nearest at 1.00 eV, where ε is 18 + 30i across c and −11 + 58i along c.", "These are the figures of the magnetic order that is given, and can change much with that order. The plasma energy and colour can be far off if the moments are false. Its magnetic order, with its orbitals, has less symmetry than the structure, and so adds to any difference between polarisations. Domains, or warmth, would average that part out. r²SCAN misplaces the f levels of La, so the transitions from or to them are unreliable.", "The order of its spins splits polarisations that the structure makes alike, so its contrast between polarisations and any hyperbolic range may owe something to that order, and aren't given as values."]}, "run_times": {"this_property": ["r²SCAN single point with independent-particle optics (13 atoms, 480 k-points, 240-point k-mesh for the optics, 198 bands, k·p interpolation between the k-points, spin-polarised): 2.8 min on 16 vCPUs (Intel Xeon)."]}}